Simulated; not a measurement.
{"title": "HBr breaking its H–Br bond, on bare Cu(110)", "sort": "an etchant's dissociation", "process": "chemical etching, by neutral molecules or atoms in a vacuum, with no ions, light or solvent", "equation": "the surface + HBr(g) → Br (on 2 Cu) + H (on 3 Cu)", "notation": "A star marks an atom that is bound to the rest of the solid, a dot a dangling bond, and (g) one molecule or atom in the gas.", "surface": "bare Cu(110).", "molecules": ["HBr, hydrogen bromide"], "series": [{"series": "A molecule breaks one of its bonds on a bare surface (the surface: bare Cu(110))", "what_changes": "the etchant", "here": "HBr"}, {"series": "A molecule breaks one of its bonds on a bare surface (the etchant: HBr)", "what_changes": "the surface and its site", "here": "bare Cu(110)"}], "method": {"slab": "The slab was cut from the bulk crystal, with 6 atomic layers. The lowest 2 are held at the bulk's places. For this record DFT relaxed all but the 24 held atoms of the slab's 72 (Cu₇₂), in a periodic cell of 10.07 by 10.68 Å at 90° (1.08 nm²) that is 22.5 Å high.", "dft": "Plane-wave PAW DFT, with a cutoff of 510 eV (around which the plane waves fade out), a 4×4 mesh of k-points shifted from Γ by 0.5 and 0.5 of a step, Gaussian smearing of 0.2 eV and a dipole correction. Each gas is one molecule in a box, at the same cutoff. Structures were converged on r²SCAN+rVV10's own forces, to 0.03 eV/Å unless a doubt says otherwise, by our optimiser, in which a learned potential only chooses the next point. Each energy is then a single point with a search for lower electronic states, magnetic ones included. The values in rev-vdW-DF2 and RPBE are such single points on r²SCAN+rVV10's structures, and not those methods' own minima or saddles. RPBE has no dispersion term, so can put a state that dispersion binds, as it does a large adsorbed molecule, far too high.", "search": "Paths were searched with the potential PET-MAD (PET-MAD-S 1.6, learned from r²SCAN without spin), with D3(BJ) added. From 6 choices of reacting atoms it relaxed 110 poses with the bonds half made, tried to climb from 17 of them to saddles, and drove the bonds from 10 other starts, and found 11 paths, repeats included. One of the lowest paths was then tried in DFT. A lower path, or another reaction altogether, may exist. Any barrier between the gas and the path's start wasn't searched for in DFT. Beside those counts, a second search from 35 new starts, with another learned potential, offered DFT one further path. The lowest product was sought from poses of the whole gas, and then by 400 relaxations in another learned potential, with the fragments set down at random sites or as in like cases' products. DFT relaxed 4 of the forms that those searches gave. The times that are listed leave out those searches' runs on the potentials.", "zero_point_terms": "They are harmonic, from the vibrations of 4 atoms at and around the reacting bonds, with all the others held."}, "known_errors": ["This sort of step hasn't been checked against measurements. Where 17 saddles from the same search were set against experiments, mostly for small molecules on silicon and metals, r²SCAN+rVV10's energy from the gas was off by 0.38 eV on average (70% of their mean size), and too low in 16. In a related check of 14 measured bonds of H, O, Cl and I atoms to metals, r²SCAN+rVV10 overbound by a mean 12% (28% in the four with a halogen), where RPBE erred by 5%.", "In a random 44 steps with a whole barrier, a harder search from another seed moved that by a mean 0.04 eV (3%), and lowered no highest saddle by over 0.05 eV, but in two it found only a barrier 0.3 or 0.5 eV (5 or 48%) higher. Of eight with a partial or stray path, it lowered one by 1.05 eV (75% of those barriers' mean). Of 11 with no barrier, it gave a saddle in one. ", "Energies are electronic ones, extrapolated to no smearing, with no zero-point, thermal or entropy terms and no spin–orbit coupling. They hold for this slab and coverage, and the slab's size wasn't varied for this case."], "reacting_bonds": {"mechanism_searched": "One H–Br bond parts. The halves were drawn towards open atoms of the surface, but are free to end anywhere, or to part further.", "site_and_mechanism": "with Br drawn to Cu and H to Cu", "bonds_to_break": ["Br73–H74"], "pairs_that_the_search_drew_together": ["Cu61–Br73", "Cu64–H74"]}, "outcome": "No barrier was found along this path. DFT followed it downhill to the reacted state. It starts 0.23 eV below the reactants apart, with the gas's nearest atom 3.2 Å from one of the surface's.", "values": [{"quantity": "barrier from the path's start to its end", "definition": "No saddle was found, in r²SCAN+rVV10. The other methods didn't test that.", "eV": {"r²SCAN+rVV10": 0.0}}, {"quantity": "reaction energy", "definition": "The energy of the path's end less that of the reactants apart. It's negative where the step releases energy. The product is the minimum in which this path ends, and may not be the lowest.", "eV": {"r²SCAN+rVV10": -2.16, "rev-vdW-DF2": -1.71, "RPBE": -1.18}, "agreement": "The slab's 2 methods with dispersion agree on the sign, and span 0.45 eV, or 21% of r²SCAN+rVV10's value. RPBE, without dispersion, has the same sign as r²SCAN+rVV10.", "zero_point_term_to_add_eV": {"r²SCAN+rVV10": 0.02}}], "notes": ["A separate search over sites and conformers found no product of this equation alone that lies more than 0.05 eV below this path's."], "states": {"about": "All of these are r²SCAN+rVV10's, unless a key names another method. An atom's number is its place in the cell, and a bonded neighbour is any atom within about 1.3 times the sum of the covalent radii, which at a saddle can be a mere contact. Energies count from the surface before the step, with any arriving gas far away. Stiff vibrations are the harmonic ones above 1300 cm⁻¹, of the atoms around the reacting bonds alone. Where a molecule has no bound empty level, its LUMO is a state of its box. A d band's centre is taken from 10 eV below the Fermi level to 5 eV above. The dipole is the whole cell's, and is positive where its positive end is on top.", "in_order": [{"state": "the surface before the step", "is": "a minimum", "bonded_neighbours_Å": {"Cu61": "Cu41 2.45, Cu49 2.46, Cu50 2.46, Cu52 2.46, Cu53 2.46, Cu70 2.52, Cu64 2.52", "Cu64": "Cu44 2.45, Cu56 2.46, Cu53 2.46, Cu55 2.46, Cu52 2.46, Cu61 2.52, Cu67 2.52"}, "bader_charges_e": {"Cu61": 0.0, "Cu64": 0.0}, "work_function_eV": 4.54, "d_band_centres_from_the_fermi_level_eV": {"Cu61": -2.46, "Cu64": -2.46}, "dipole_e_Å": -0.02}, {"state": "the arriving gas", "is": "a molecule of HBr", "lengths_Å": {"Br73–H74": 1.42}, "stiff_vibrations_per_cm": [2637], "bonded_neighbours_Å": {"Br73": "H74 1.42", "H74": "Br73 1.42"}, "bader_charges_e": {"Br73": -0.13, "H74": 0.13}, "homo_lumo_gap_eV": {"r²SCAN+rVV10": 6.8}}, {"state": "the path's start", "is": "no minimum, but the point from which DFT's free relaxation began, as the potential's search placed it", "energy_eV": -0.23, "lengths_Å": {"Br73–H74": 1.42, "Cu61–Br73": 3.68, "Cu64–H74": 3.25}}, {"state": "the path's end", "is": "a minimum", "energy_eV": -2.16, "lengths_Å": {"Br73–H74": 3.4, "Cu61–Br73": 2.38, "Cu64–H74": 3.03}, "bonded_neighbours_Å": {"Cu61": "Br73 2.38, Cu50 2.47, Cu41 2.50, Cu70 2.50, Cu49 2.52, Cu53 2.52, Cu52 2.53, Cu64 2.59", "Cu64": "Br73 2.38, Cu56 2.47, Cu44 2.50, Cu67 2.50, Cu55 2.52, Cu53 2.52, Cu52 2.53, Cu61 2.59", "Br73": "Cu61 2.38, Cu64 2.38", "H74": "Cu66 1.68, Cu63 1.68, Cu52 1.85"}, "bader_charges_e": {"Cu61": 0.17, "Cu64": 0.17, "Br73": -0.49, "H74": -0.3, "sum over the atoms from the gas": -0.78}, "work_function_eV": 4.83, "dipole_e_Å": -0.22, "other_bonds_since_the_reactants": "Cu52–H74, Cu63–H74, Cu64–Br73 and Cu66–H74 formed"}]}, "structures": {"about": "Positions in Å of the reacting groups and the atoms that hold them, with the vacuum along +z. The minima and saddles are r²SCAN+rVV10's. The slab is periodic in its plane, so two bonded atoms may be printed a cell apart.", "the path's start": "Cu41 7.55 0.00 9.78; Cu44 10.07 0.00 9.77; Cu49 6.30 -1.77 11.09; Cu50 6.29 1.78 11.08; Cu52 8.81 -1.77 11.10; Cu53 8.81 1.78 11.08; Cu55 11.33 -1.78 11.09; Cu56 11.33 1.78 11.08; Cu61 7.55 0.01 12.24; Cu63 7.55 -3.56 12.22; Cu64 10.07 0.01 12.23; Cu66 10.07 -3.56 12.22; Cu67 12.59 0.00 12.22; Cu70 5.03 0.00 12.22; Br73 8.73 0.83 15.63; H74 9.14 -0.49 15.30", "the path's end": "Cu41 7.55 -0.01 9.82; Cu44 10.07 -0.01 9.82; Cu49 6.29 -1.76 11.08; Cu50 6.29 1.79 11.05; Cu52 8.81 -1.77 11.15; Cu53 8.81 1.80 11.03; Cu55 11.33 -1.76 11.08; Cu56 11.34 1.79 11.05; Cu61 7.51 0.06 12.31; Cu63 7.54 -3.59 12.24; Cu64 10.11 0.06 12.31; Cu66 10.08 -3.59 12.24; Cu67 12.60 0.02 12.20; Cu70 5.02 0.02 12.20; Br73 8.81 0.42 14.28; H74 8.81 -2.64 12.79"}, "run_times": ["search for the step's paths with the learned potential PET-MAD and D3(BJ) (74 atoms): 1,363 s on 16 vCPUs (AMD EPYC).", "starts for a second search with the learned potential PET-MAD and D3(BJ) (74 atoms): 211 s on 8 vCPUs (Intel Xeon).", "searches for saddles and their ends with a learned potential, and not DFT (74 atoms): 31 s on one shared H100.", "single points on a second search's paths with the learned potential PET-MAD and D3(BJ) (74 atoms): 28 s on 4 vCPUs (AMD EPYC).", "r²SCAN+rVV10 relaxation, with the learned potential PET-MAD choosing the steps, 6 runs (72 to 74 atoms): 160 to 915 s each on 16 vCPUs (AMD EPYC, AMD EPYC 9755, Intel Xeon 6975P-C).", "r²SCAN+rVV10 single point, with a search for lower electronic states, 8 runs (72 to 74 atoms): 583 to 1,446 s each on 16 vCPUs (AMD EPYC, AMD EPYC 9755, AMD EPYC 9R45, Intel Xeon, Intel Xeon 6975P-C).", "r²SCAN+rVV10 relaxation of a molecule in the DFT code, with the learned potential PET-MAD choosing the steps (2 atoms): 11 s on 8 vCPUs (AMD EPYC).", "r²SCAN+rVV10 single point of a molecule in the DFT code, with a search for lower electronic states (2 atoms): 13 s on 8 vCPUs (AMD EPYC).", "r²SCAN+rVV10 search for saddles and their ends in the DFT code, with the learned potential PET-MAD choosing the steps (74 atoms): 1,228 s on 16 vCPUs (AMD EPYC).", "rev-vdW-DF2 single point of a molecule in the DFT code, with a search for lower electronic states (2 atoms): 11 s on 8 vCPUs (AMD EPYC).", "RPBE single point of a molecule in the DFT code, with a search for lower electronic states (2 atoms): 6 s on 8 vCPUs (AMD EPYC).", "rev-vdW-DF2 single point, with a search for lower electronic states, 2 runs (72 to 74 atoms): 364 to 393 s each on 16 vCPUs (AMD EPYC).", "RPBE single point, with a search for lower electronic states, 2 runs (72 to 74 atoms): 389 to 451 s each on 16 vCPUs (AMD EPYC, Intel Xeon).", "r²SCAN+rVV10 force constants by finite differences in the DFT code, 2 runs (72 to 74 atoms): 1,040 to 3,011 s each on 16 vCPUs (Intel Xeon).", "r²SCAN+rVV10 force constants by finite differences in the DFT code (2 atoms): 19 s on 8 vCPUs (AMD EPYC)."]}